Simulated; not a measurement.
{"formula": "Sc2InSn3", "space_group": "I4_1/amd", "property": "optical response and colour of a metal", "method": {"name": "r²SCAN", "program": "dft", "known_error": "In our tests on 21 metals, its reflectance near 633 nm missed the measured one by 4 percentage points in the median, but by 19 to 28 in copper, TiN and AuAl₂, and in an earlier test by 38 in VN."}, "notes": ["The spectrum is that of independent particles, without local fields or spin–orbit coupling. The free electrons' damping isn't calculated, but taken as 0.1 eV. The transitions between bands are smeared by 0.1 eV, and their lifetimes, which would smooth peaks and dips, are left out.", "A reflectance is a flat surface's at normal incidence, and the colour is that of its mirror reflection in daylight. They and ε are means over polarisations. The film is free-standing and has that mean ε, and the sunlight is AM1.5G. The sphere is far smaller than the wavelength, and a value for a range is a mean over photon energy.", "The lowest plasmon is taken as the first energy at which ε₁ rises through zero with an ε₂ under 2, or under 5 if that zero is sharp. The strongest peak of energy loss can lie far higher. Over 8 eV ε₁ often grazes zero, so the plasmon can be many eV wide, and another zero could have counted. Its energy hasn't been tested against measurement."], "structure": {"origin_choice": 2, "cell": {"a": 4.231, "c": 31.146}, "sites": [["Sc", "8e", 0, 0.25, 0.2036], ["In", "4a", 0, 0.75, 0.125], ["Sn", "4b", 0, 0.25, 0.375], ["Sn", "8e", 0, 0.25, 0.0343]], "relaxed_in": "r²SCAN", "starting_structure": "a calculated one, made by putting other elements into a structure from the Materials Project or the Crystallography Open Database and relaxing it with the learned potential PET-OMat"}, "values": {"unscreened_plasma_energy_of_free_electrons_eV": 4.34, "least_unscreened_plasma_energy_over_polarisations_eV": 2.74, "polarisation_of_plasmon_and_onset": "across c", "lowest_plasmon_eV": 13.96, "interband_onset_eV": null, "reflectance_percent": {"450 nm": 57, "550 nm": 59, "633 nm": 59, "650 nm": 60}, "permittivity_at_633_nm": {"ε1": -4.0, "ε2": 22}, "interband_ε2": {"0.5 eV": 76, "0.75 eV": 55, "1 eV": 55, "1.25 eV": 39, "1.5 eV": 28, "2 eV": 22, "3 eV": 18, "5 eV": 9.6}, "plasmonic_quality_−ε1/ε2_at_633_nm": 0.18, "colour_CIELAB": {"L*": 81, "a*": 0, "b*": 1, "C*": 1}, "sunlight_absorbed_by_an_opaque_piece_percent": 36, "daylight_through_a_10_nm_film_percent": 20, "width_of_hyperbolic_range_eV": 0.0, "absorption_of_a_small_sphere_in_water_um2_per_um3": {"400 to 700 nm": 13, "700 to 1350 nm": 4.2}, "mean_interband_ε2_from_800_to_2500_nm": 49}, "ground_state": {"method": "r²SCAN", "program": "dft", "energy_above_hull_meV_per_atom": 0, "magnetic_order": "none"}, "notes_on_the_results": {"notes": ["The free electrons' plasma energy is 4.34 eV (5.0 across c and 2.7 along c). The plasmon is given for light polarised across c, where the crystal conducts best. With the transitions between bands, the lowest plasmon lies at 13.96 eV, where that polarisation's ε₁ rises through zero and ε₂, with the free electrons' part, is 0.16.", "For light polarised across c, the ε₂ of the transitions between bands is already over 1 at 0.3 eV, the lowest energy that is looked at, so no onset is given. A clear window, in which it stays under 1 just above the plasmon, is looked for only where the plasmon lies under 5 eV.", "At 633 nm, depending on the polarisation, it reflects 57% across c and 63% along c, a contrast of 6 points.", "The absorption of a small sphere of it in water has no strong, clear peak between 0.5 and 5 eV, but rises to 53 μm² per μm³ by 5 eV. The sphere's plasmon needs ε₁ near −3.5 and a small ε₂.", "From 0.3 eV, the lowest energy that is looked at, to 0.53 eV, ε₁ is negative for one polarisation and positive for another, and that is the widest of several such stretches. But to count as hyperbolic it has to be larger in size than ε₂ in both, and no such range is 0.05 eV wide. Within that stretch it comes nearest at 0.30 eV, where ε is −196 + 167i across c and 48 + 179i along c."]}, "run_times": {"this_property": ["r²SCAN single point with independent-particle optics (12 atoms, 200 k-points, 179 bands, k·p interpolation between the k-points): 2.2 min on 4 vCPUs (AMD EPYC)."]}}